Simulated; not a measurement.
{"formula": "Ba3SrNb2O9", "space_group": "P-3m1", "property": "lattice thermal conductivity", "of": {"temperature_K": 300}, "method": {"name": "harmonic phonons by finite displacements in r²SCAN", "program": "Our DFT code for the forces and phonopy 4.13 for the interpolation, with our own scripts for the force constants and sums", "known_error": "In our tests of r²SCAN, 11 of 136 crystals with a measured structure had an imaginary mode, and in 7 crystals whose lowest mode was at 20i to 73i cm⁻¹, VASP's lay within 9 cm⁻¹ of it."}, "notes": ["The remaining notes are on the crystal's structure and ground state.", "A real form can lie above another if it is made at high pressure or temperature. DFT can also misrank two forms, as r²SCAN puts rutile above anatase, and hcp Co above bcc.", "In a wide-gap oxide of Ti, V, Nb, Ta, Mo or W, the gap in r²SCAN is typically 0 to 15% below the measured edge of absorption, by our tests."], "caution": "Some of these results are doubtful; see the notes after them.", "structure": {"cell": {"a": 5.958, "c": 7.643}, "sites": [["Ba", "1a", 0, 0, 0], ["Ba", "2d", "1/3", "2/3", 0.2972], ["Sr", "1b", 0, 0, 0.5], ["Nb", "2d", "1/3", "2/3", 0.8322], ["O", "3e", 0.5, 0, 0], ["O", "6i", 0.1771, 0.8229, 0.7023]], "relaxed_in": "r²SCAN", "starting_structure": "a calculated one from the Materials Project"}, "values": {"conductivity_W_per_m_K": null}, "ground_state": {"method": "r²SCAN", "program": "our DFT code", "energy_above_hull_meV_per_atom": 8, "magnetic_order": "none"}, "notes_on_the_results": {"notes": ["No conductivity was calculated, since the Boltzmann equation needs every phonon to be real.", "There are imaginary modes at 4 of the 4 wavevectors that were calculated. The lowest calculated mode is 103i cm⁻¹ at A. It has 100% of its kinetic energy on O, and moves the atoms mostly perpendicular to c. O moves furthest. So the crystal would distort at 0 K, unless zero-point motion prevents it. Heat can make such a structure stable, which harmonic phonons can't show.", "The remaining notes are on the crystal's structure and ground state.", "The crystal lies 8 meV per atom above another structure of this formula, a measured one (COD 2020161) in space group P6_3/m."]}, "run_times": {"this_property": ["Our DFT code, r²SCAN single point (15 atoms, 144 k-points): 17 s on 4 vCPUs (AMD EPYC).", "Our DFT code, r²SCAN single point, 52 runs: from 11 s (15 atoms, 144 k-points) to 47 s (30 atoms, 72 k-points) on 16 vCPUs (AMD EPYC), summing to 21 min.", "Our DFT code, r²SCAN DFPT permittivity and Born charges with their ground state (15 atoms, 36 k-points, further k-points of its own for the field's response): 15 s on 16 vCPUs (AMD EPYC).", "phonopy, phonon spectrum and thermal properties from given force constants (15 atoms): 4 s on 4 vCPUs (AMD EPYC).", "phonopy, phonon density of states from given force constants (15 atoms): 3 s on 4 vCPUs (AMD EPYC).", "Together these used 5.7 vCPU-hours."]}}